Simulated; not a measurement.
{"formula": "RbMgIn2Cl5", "space_group": "Immm", "property": "band gap", "method": {"name": "HSE06, without phonons or spin–orbit coupling, but for the values that name the coupling", "program": "dft", "known_error": "In our tests on 31 oxides and halides of Zn, Cd, Ga, In, Ge, Sn or Sb, HSE06's gap was nearly always narrower than the measured one, by 0.55 eV on average."}, "notes": ["HSE06's band edges were sought on its k-mesh, at points where the ground state's bands lie at or near their edges, and where its own levels pointed to a narrower gap. So a place that symmetry doesn't fix is usually taken from those bands, and is only rough.", "Coordinates of k are in the reciprocal axes of the conventional cell."], "structure": {"cell": {"a": 4.832, "b": 7.206, "c": 15.047}, "sites": [["Rb", "2a", 0, 0, 0], ["Mg", "2c", 0.5, 0.5, 0], ["In", "4j", 0.5, 0, 0.2952], ["Cl", "2d", 0.5, 0, 0.5], ["Cl", "8l", 0, 0.2438, 0.3813]], "relaxed_in": "r²SCAN+rVV10", "starting_structure": "a calculated one from the Alexandria database"}, "values": {"band_gap_eV": 3.94, "gap_type": "direct", "valence_top_at": "near k = (0, 0.24, 1)", "conduction_bottom_at": "near k = (0, 0.24, 1)", "least_direct_gap_eV": 3.94, "band_gap_with_spin_orbit_eV": 3.92}, "ground_state": {"method": "r²SCAN+rVV10", "program": "dft", "energy_above_hull_meV_per_atom": 62, "band_gap_eV": 3.34, "magnetic_order": "none"}, "notes_on_the_results": {"notes": ["The valence bands are as high at the zone-boundary point k = (0, 0, 1), to within 0.01 eV.", "The gap with spin–orbit coupling is HSE06's, less the 0.02 eV that the coupling takes from the gap in r²SCAN on this structure."]}, "run_times": {"this_property": ["HSE06 single point with band energies (9 atoms, 32 k-points, bands at 5 k-points): 18 s on 16 vCPUs (Intel Xeon).", "r²SCAN single point, 2 runs (9 atoms): 8 s (48 k-points) and 14 s (135 k-points) on 4 vCPUs (Intel Xeon).", "r²SCAN single point with band energies, 2 runs (9 atoms, 48 k-points): 8 s (bands at 12 k-points) and 15 s (bands at 43 k-points) on 4 vCPUs (Intel Xeon).", "r²SCAN+SOC single point with band energies (9 atoms, 48 k-points, with a search for the band edges over many further k-points): 20 s on 16 vCPUs (Intel Xeon).", "Together these used 13 vCPU-minutes.", "Of these, the runs added for a study of the band edges with spin–orbit coupling (methods run: r²SCAN, r²SCAN+SOC) used 8.3 vCPU-minutes.", "A calculation may also rest on runs that weren't added for it."]}}